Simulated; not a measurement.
{"formula": "Na2H4Te2O7", "space_group": "P-1", "property": "Seebeck coefficient against doping and temperature", "of": {"carriers": "electrons"}, "method": {"name": "Boltzmann equation at a constant relaxation time, on HSE06's bands with spin–orbit coupling, as our own script fitted them to its levels and r²SCAN's", "program": "The DFT code and BoltzTraP2 26.3.1", "known_error": "In our only tests with gaps over 1 eV in r²SCAN, on three oxides and TiCoSb, whose gaps reach 2.2 eV, it fell short of all 14 measured coefficients, typically by a third. Our checks add no k-points between the lines that a note describes, so a value can occasionally be off by several times what they show, above all where many bands cross near an edge, as in a supercell."}, "notes": ["Each mass is that of one parabolic band with as many electrons and the same conductivity or Seebeck coefficient.", "The values without an axis are for grains of all orientations side by side. In so low a symmetry the axes are the conductivity's principal ones, which are found anew at each doping and temperature.", "While one sign of carrier conducts, the coefficient depends on how the relaxation time changes with energy, and not on its length. The second set of values has scattering in proportion to the density of states, which in doped crystals missed measurements by more, nearly always falling short, and sometimes had the wrong sign.", "The highest power factor is sought among the dopings of 10¹⁷ to 10²¹ per cm³ that give the coefficient the carriers' own sign, and leave the Fermi level within 0.5 eV of the gap.", "Doping only moves the Fermi level in the static crystal's bands, which is crude at 10²¹ per cm³. Phonon drag and polarons are left out, and whether the crystal can be so doped or so heated isn't calculated.", "The remaining notes are on the crystal's structure and ground state.", "The gap in r²SCAN is typically 20 to 30% too narrow, by our tests."], "structure": {"cell": {"a": 5.6, "b": 6.142, "c": 11.624, "alpha": 93.19, "beta": 92.28, "gamma": 102.51}, "sites": [["Na", "2i", 0.1022, 0.2777, 0.0498], ["Na", "2i", 0.395, 0.7184, 0.4332], ["H", "2i", 0.0896, 0.3932, 0.8089], ["H", "2i", 0.226, 0.4679, 0.6392], ["H", "2i", 0.3025, 0.5856, 0.8629], ["H", "2i", 0.4483, 0.6578, 0.687], ["Te", "2i", 0.0455, 0.9884, 0.637], ["Te", "2i", 0.4552, 0.9343, 0.1375], ["O", "2i", 0.0338, 0.7405, 0.3232], ["O", "2i", 0.1497, 0.484, 0.8814], ["O", "2i", 0.2293, 0.0513, 0.5025], ["O", "2i", 0.2656, 0.9977, 0.9489], ["O", "2i", 0.3686, 0.5762, 0.6153], ["O", "2i", 0.3804, 0.1053, 0.7181], ["O", "2i", 0.4176, 0.2218, 0.1773]], "relaxed_in": "r²SCAN", "starting_structure": "a measured one from the Crystallography Open Database"}, "values": {"net_doping_per_cm3": [1e+18, 1e+19, 1e+20, 1e+21], "seebeck_coefficient_microvolt_per_K": {"300 K": [-663, -464, -269, -101], "600 K": [-736, -538, -340, -147], "900 K": [-767, -568, -370, -171]}, "seebeck_coefficient_with_scattering_by_density_of_states_microvolt_per_K": {"300 K": [-618, -420, -225, -66], "600 K": [-709, -510, -314, -138], "900 K": [-759, -560, -363, -175]}, "seebeck_coefficient_by_axis_microvolt_per_K": {"best conducting": {"300 K": [-668, -470, -275, -110], "600 K": [-743, -544, -346, -152], "900 K": [-769, -570, -372, -170]}, "second": {"300 K": [-644, -446, -250, -78], "600 K": [-717, -519, -322, -136], "900 K": [-762, -564, -366, -175]}, "third": {"300 K": [-670, -472, -276, -91], "600 K": [-733, -534, -336, -137], "900 K": [-766, -567, -369, -172]}}, "conductivity_over_relaxation_time_1e18_per_ohm_m_s": {"300 K": [0.012, 0.12, 1.2, 11], "600 K": [0.01, 0.1, 1.0, 9.0], "900 K": [0.0086, 0.086, 0.86, 7.9]}, "conductivity_over_relaxation_time_by_axis_1e18_per_ohm_m_s": {"best conducting": {"300 K": [0.023, 0.23, 2.2, 21], "600 K": [0.02, 0.2, 2.0, 18], "900 K": [0.017, 0.17, 1.7, 16]}, "second": {"300 K": [0.0085, 0.085, 0.82, 5.9], "600 K": [0.0059, 0.059, 0.58, 4.8], "900 K": [0.0048, 0.048, 0.47, 4.2]}, "third": {"300 K": [0.0054, 0.054, 0.54, 4.8], "600 K": [0.0046, 0.046, 0.45, 3.9], "900 K": [0.0038, 0.038, 0.38, 3.4]}}, "fermi_level_above_the_conduction_band_bottom_eV": {"300 K": [-0.14, -0.08, -0.01, 0.08], "600 K": [-0.33, -0.21, -0.09, 0.06], "900 K": [-0.54, -0.36, -0.18, 0.02]}, "conductivity_mass_in_electron_masses": {"300 K": [2.3, 2.3, 2.3, 2.7], "600 K": [2.8, 2.8, 2.8, 3.1], "900 K": [3.3, 3.3, 3.3, 3.6]}, "seebeck_mass_in_electron_masses": {"300 K": [3.7, 3.7, 3.7, 3.6], "600 K": [3.3, 3.3, 3.2, 3.0], "900 K": [2.8, 2.8, 2.7, 2.5]}, "highest_power_factor_over_relaxation_time_1e10_W_per_m_K2_s": {"300 K": 12, "600 K": 20, "900 K": 23}, "doping_at_that_power_factor_per_cm3": {"300 K": 5e+20, "600 K": 7e+20, "900 K": 8e+20}, "seebeck_coefficient_at_that_power_factor_microvolt_per_K": {"300 K": -150, "600 K": -182, "900 K": -188}, "gap_of_these_bands_eV": 4.97}, "ground_state": {"method": "r²SCAN", "program": "dft", "energy_above_hull_meV_per_atom": 0, "magnetic_order": "none"}, "notes_on_the_results": {"notes": ["The bands are r²SCAN's, corrected by a fit to HSE06's own levels at 37 k-points. Near the edges the fit misses a point that is left out of it by about 3 meV, on average.", "The bands have a gap of 4.97 eV, against a gap of 4.13 eV in r²SCAN with spin–orbit coupling.", "Within 0.3 eV of their bottom, the conduction bands have minima at the zone-boundary point k = (0, 0.5, 0) (one valley) and at the zone-boundary point k = (0.5, −0.5, 0.5) (one valley, 0.21 eV higher). Here k is in the reciprocal axes of the conventional cell. Valleys with a barrier of under 15 meV between them count as one. Where two bands cross, the interpolation can make the crossing look like a valley.", "The sums count the calculated bands' states within 1.2 eV of the band edges, with BoltzTraP2's limit on the Fermi function's argument (fd._FD_XMAX) set to 60. For the second set, our script finds the mean squared velocity at each energy in bins of 0.005 meV, on up to eight randomly shifted k-meshes.", "BoltzTraP2 interpolated the bands from 1,764 k-points that symmetry leaves distinct, and misses further points near the edges by about 1 meV. The crystal's lattice planes lie up to 11.6 Å apart, so each k-point near a band edge was put on a line of 16 across the zone, at right angles to those planes. As a check, the sums were repeated with lines of half as many, and with a Fourier series that is smoother from one line to the next, each time with other random shifts. That changes the given tables of Seebeck coefficients and conductivities by 2% or less, with a coefficient's size taken as at least 86 μV/K and at most 500."]}, "run_times": {"this_property": ["r²SCAN+SOC single point with band energies, 8 runs (30 atoms, 24 k-points): from 44 s (bands at 7 k-points) to 2.1 min (bands at 67 k-points) on 16 vCPUs (Intel Xeon), summing to 10 min.", "Gaussian-process model of a hybrid's correction to the bands, 3 runs: 2 s each on 4 vCPUs (Intel Xeon), summing to 6 s.", "HSE06+SOC single point with band energies, 4 runs (30 atoms, 12 k-points, light settings): from 2.2 min (bands at 6 k-points) to 3.7 min (bands at 9 k-points) on 32 vCPUs (Intel Xeon), summing to 11 min.", "r²SCAN+SOC single point with band energies, 19 runs (30 atoms, 24 k-points): from 61 s to 2.4 min (both of those: bands at 76 k-points) on 16 vCPUs (Intel Xeon), summing to 28 min.", "BoltzTraP2, band interpolation and Boltzmann transport, 3 runs (30 atoms, 14 bands): from 42 s (884 irreducible k-points) to 97 s (1,764 irreducible k-points) on 4 vCPUs (Intel Xeon), summing to 3.8 min.", "BoltzTraP2, band interpolation and search for valleys (30 atoms, 14 bands, 323 irreducible k-points): 4 s on 4 vCPUs (Intel Xeon).", "Together these used 17 vCPU-hours."]}}